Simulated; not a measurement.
{"formula": "Y5Zr3Ni16As12", "space_group": "P-62m", "property": "Bader charges", "method": {"name": "r²SCAN, with Bader's analysis of the density", "program": "our DFT code", "known_error": "In our tests on over 100 crystals, our DFT code's and VASP's mean charges of an element differed by 0.01 e in the median, and by about 0.3 e at most, in perchlorates, where our DFT code's match a calculation with all the electrons."}, "notes": ["Sites are numbered by element in the order of the structure's list, and are given only where an element's atoms differ by 0.05 e or more.", "A Bader charge is not an oxidation state: in a salt it's usually smaller, and in an alloy it also counts how the atoms share the space.", "Our own script averages the atoms' charges, and gives any maximum of the density on a bond between two like atoms of a non-metal or metalloid to those atoms.", "Electrons between the atoms, as in an electride, count as an atom's unless the density has a maximum there."], "structure": {"cell": {"a": 12.68, "c": 3.914}, "sites": [["Y", "2c", "1/3", "2/3", 0], ["Y", "3g", 0.1857, 0, 0.5], ["Zr", "3f", 0.5671, 0, 0], ["Ni", "1a", 0, 0, 0], ["Ni", "3g", 0.7247, 0, 0.5], ["Ni", "6j", 0.1847, 0.8079, 0], ["Ni", "6k", 0.1204, 0.4855, 0.5], ["As", "3f", 0.3582, 0, 0], ["As", "3f", 0.8219, 0, 0], ["As", "6k", 0.1734, 0.6962, 0.5]], "relaxed_in": "r²SCAN", "starting_structure": "a calculated one from the Materials Project"}, "values": {"mean_charges_e": {"Y": 1.74, "Zr": 1.64, "Ni": -0.18, "As": -0.89}, "charges_of_unlike_sites_e": {"Ni1": -0.56, "Ni2": -0.2, "Ni3": -0.14, "Ni4": -0.15, "As1": -0.89, "As2": -0.81, "As3": -0.93}, "mean_basin_volumes_Å3": {"Y": 14.7, "Zr": 13.1, "Ni": 13.0, "As": 18.7}}, "ground_state": {"method": "r²SCAN", "program": "our DFT code", "energy_above_hull_meV_per_atom": 0, "magnetic_order": "none"}, "run_times": {"this_property": ["Our DFT code, r²SCAN single point with Bader charges (36 atoms, 208 k-points): 2.2 min on 16 vCPUs (AMD EPYC)."]}}